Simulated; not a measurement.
{"material": "amorphous SiO₂/largely crystalline HfO₂ with an oxide layer of 75% In and 25% La", "family": "dipole layers between amorphous silica and largely crystalline hafnia", "design": {"dopant": "La", "codopant": "In", "share": 75}, "added_cations_1e14_per_cm2": {"In": 5.44, "La": 1.81}, "method": "Learned potentials made this structure. NEP89 quenched the two films, and PET-MAD relaxed them, and then, with every mass set to 25 u, melted the middle of the stack at 5000 K, held it at 3200 K for 4.5 ps, cooled it to 1400 K in 9 ps and then to 100 K, and relaxed it. r²SCAN at 500 eV (PAW, Γ point, dipole correction) then relaxed it for up to 12 steps, towards 0.12 eV/Å. Atoms tagged 0 stayed where the potentials put them, and those tagged 2 moved as one body. The undoped stacks' and crystalline oxides' values were calculated beforehand in the DFT code, with the same PAW files. A threshold shift is the vacuum step of a blank, which is the same stack with a layer of HfO₂, less this stack's.", "check_against_measurements": "This method missed its check: for six elements, differences between mean shifts were 0.32 V off, where 0.25 was allowed and predicting no change gives 0.44. That supports a large change's direction, and not its size. The other quantities are unchecked. No measured shift was compared for In.", "limits": "There is no silicon channel, gate metal or fixed charge, and the layer was put at the interface by hand. The potentials have no explicit long-range electrostatics. PET-MAD's energies favour large dipoles more than r²SCAN's do, so it probably exaggerates differences between layers. The slab's free faces can set its gap. The melt's height is fixed by an assumed volume for each oxide, which the added thickness mostly repeats.", "note": "This is one small glass. Its step scatters from glass to glass by 0.6 to 1.2 V, depending on the layer, so only the mean of many is a prediction. A state's shares are as the DFT code divides it among the atoms, and another division would give other shares.", "zero_of_the_shifts": "The blank only adds HfO₂ to HfO₂, which should shift nothing, yet its vacuum step lies 0.26 ± 0.05 V from that of the stack with no layer, for an unknown cause. So the zero of these shifts is unsure by about that much, and those from the blank were mostly more negative than the measured ones. This layer's mean shift is negative from the blank and positive from the stack with no layer, so the calculation doesn't show which way it moves a threshold.", "threshold_shift_of_all_cells_V": {"mean": -0.252, "standard_error": 0.069, "cells": 127, "mean_from_the_stack_with_no_layer": 0.016}, "r2SCAN": {"vacuum_step_hafnia_less_silica_eV": -1.265, "slab_gap_eV": 3.518, "highest_filled_state_shares": {"O": 0.96, "Si": 0.0, "Hf": 0.04, "In": 0.0, "La": 0.0}, "lowest_empty_state_shares": {"O": 0.57, "Si": 0.04, "Hf": 0.11, "In": 0.28, "La": 0.0}, "threshold_shift_V": -0.557, "largest_force_left_eV_per_angstrom": 0.205, "dopants": {"In": {"effective_coordination_number": 4.86, "oxygen_bond_angstrom": 2.134, "share_of_its_oxygens_on_Si": 0.7, "share_of_its_oxygens_on_Hf": 0.39}, "La": {"effective_coordination_number": 5.49, "oxygen_bond_angstrom": 2.445, "share_of_its_oxygens_on_Si": 0.5, "share_of_its_oxygens_on_Hf": 0.7}}, "Si_O_Si_bridges": 36, "oxygens_on_one_Si": 24, "O_O_bonds": 0}, "structure_from_the_learned_potentials": {"cell_angstrom": [10.5, 10.5, 29.0], "elements": "O O Si O O O O O O Si Si Si Si O O Si O Si O O O Si Si O O Si O O Si O O O O Si O Si Si O O Si O O O O O O O O Si O O O Si O O O O Si Si Si Si O Si Si O O O O O Si O O Hf O O Hf O Hf Hf O O O Hf Hf O O Hf O Hf O Hf O O O Hf O Hf O O O O O Hf O O O O O O O O O O O O O O O O Hf O O Hf Hf O O O Hf O O Hf Hf O O O Hf O O Hf Hf O Hf Hf Hf In In La O O O O In In In O La O O O O O In O O", "tags": "11001001010010001110111011101010100111100110100101100101011000010011101021212121212121112222221211111221222211121111211111121122221122221221212211111111111111111111", "positions_angstrom": [[2.945, 3.933, 14.452], [4.467, 8.551, 9.826], [0.344, 5.976, 6.142], [9.718, 9.804, 5.331], [5.101, 1.876, 10.059], [4.152, 6.838, 7.829], [7.251, 0.693, 5.215], [10.314, 5.842, 9.804], [0.529, 8.757, 7.449], [5.25, 1.382, 11.593], [0.458, 9.596, 8.822], [3.5, 6.407, 6.402], [5.668, 6.757, 13.345], [6.832, 5.11, 6.692], [0.654, 3.058, 7.874], [5.507, 4.121, 6.561], [7.134, 10.154, 9.712], [8.324, 9.266, 10.401], [7.854, 5.466, 9.115], [6.113, 8.684, 7.835], [2.947, 2.121, 8.648], [4.234, 2.994, 9.253], [8.794, 6.345, 10.134], [4.323, 5.068, 5.945], [1.224, 10.21, 12.188], [1.496, 8.736, 11.5], [4.294, 2.153, 12.612], [5.189, 3.599, 8.069], [1.356, 2.012, 8.847], [5.562, 2.706, 5.689], [4.66, 7.078, 14.593], [8.28, 10.356, 7.418], [6.813, 1.677, 11.967], [6.818, 10.139, 8.102], [4.544, 0.043, 5.299], [1.482, 1.785, 16.855], [6.894, 3.014, 15.454], [4.901, 10.302, 11.746], [9.744, 9.946, 9.959], [5.759, 1.071, 5.852], [3.595, 9.379, 7.449], [7.157, 7.072, 14.016], [8.643, 6.254, 11.752], [9.48, 6.137, 7.072], [0.397, 0.77, 16.164], [8.721, 3.647, 7.422], [3.735, 7.748, 5.44], [1.493, 8.887, 9.867], [0.486, 8.895, 5.815], [0.891, 2.384, 10.378], [8.422, 7.844, 9.645], [1.92, 6.02, 6.62], [4.563, 8.34, 8.253], [9.144, 3.005, 11.794], [1.916, 9.595, 5.371], [3.675, 4.137, 10.233], [0.292, 7.362, 5.246], [4.484, 8.792, 11.407], [7.992, 2.371, 12.795], [8.717, 0.44, 5.947], [3.476, 9.358, 5.821], [0.119, 4.393, 5.664], [10.071, 3.192, 6.658], [1.459, 3.547, 13.897], [9.642, 1.796, 5.945], [0.574, 0.648, 8.446], [3.006, 8.36, 11.939], [1.153, 1.957, 13.622], [7.42, 3.364, 13.942], [8.234, 5.179, 7.559], [8.308, 9.123, 11.997], [5.866, 0.78, 7.448], [6.67, 5.875, 22.258], [8.943, 5.896, 17.449], [4.921, 6.989, 21.967], [4.999, 7.001, 19.271], [6.668, 4.502, 23.73], [5.042, 2.287, 19.64], [1.422, 3.212, 23.358], [6.672, 6.141, 20.064], [3.172, 4.503, 23.729], [4.9, 8.97, 19.286], [8.421, 8.462, 23.354], [4.526, 0.448, 15.795], [1.423, 9.717, 21.772], [5.391, 5.26, 12.902], [8.463, 6.738, 19.196], [1.551, 1.04, 18.338], [3.169, 5.875, 22.256], [3.17, 9.752, 23.73], [10.171, 0.629, 22.254], [10.17, 4.505, 23.731], [3.171, 2.062, 23.785], [6.671, 7.312, 23.783], [9.187, 7.7, 13.164], [1.422, 4.466, 21.774], [0.327, 5.576, 16.251], [10.16, 5.941, 20.198], [0.317, 4.217, 14.808], [4.367, 6.667, 17.402], [6.686, 3.373, 19.491], [8.419, 4.467, 21.775], [8.421, 3.211, 23.358], [1.796, 6.799, 15.71], [10.171, 2.064, 23.782], [3.17, 7.311, 23.781], [4.921, 1.74, 21.968], [10.171, 7.315, 23.782], [7.986, 2.143, 16.228], [8.652, 10.316, 17.673], [9.885, 9.353, 14.489], [8.419, 9.716, 21.77], [4.952, 0.924, 18.06], [9.882, 0.788, 20.116], [3.686, 9.49, 17.014], [3.169, 6.45, 20.088], [8.42, 6.991, 21.967], [1.713, 8.946, 18.859], [6.835, 0.794, 19.924], [3.441, 7.813, 15.872], [6.342, 10.102, 16.198], [9.753, 3.318, 19.095], [8.324, 2.444, 19.954], [6.67, 0.626, 22.258], [9.562, 6.582, 14.965], [7.069, 7.982, 18.305], [10.17, 9.755, 23.724], [1.422, 8.462, 23.354], [4.92, 9.713, 21.773], [1.422, 1.743, 21.967], [6.67, 9.961, 18.194], [10.378, 10.14, 18.659], [4.922, 4.464, 21.772], [6.671, 2.062, 23.784], [6.671, 9.753, 23.729], [4.921, 8.459, 23.357], [9.849, 8.255, 19.219], [8.42, 1.743, 21.966], [3.17, 0.626, 22.258], [1.242, 7.095, 19.597], [1.42, 6.992, 21.966], [3.32, 10.163, 18.854], [10.17, 5.877, 22.258], [4.922, 3.211, 23.356], [10.427, 1.26, 11.898], [3.833, 4.118, 12.282], [1.415, 3.51, 19.491], [5.53, 7.81, 12.132], [2.932, 1.649, 16.164], [1.303, 3.378, 17.071], [6.501, 4.481, 16.117], [7.706, 6.092, 15.739], [0.173, 4.309, 10.984], [8.782, 0.376, 15.49], [1.594, 4.3, 12.433], [3.99, 4.134, 16.449], [1.264, 5.823, 18.135], [5.422, 2.294, 15.475], [0.442, 7.746, 12.203], [3.365, 1.101, 20.214], [3.237, 9.693, 14.668], [1.285, 10.374, 14.331], [8.883, 1.179, 13.478], [3.821, 3.525, 18.731]]}, "structure_after_r2SCAN": {"cell_angstrom": [10.5, 10.5, 29.0], "elements": "O O Si O O O O O O Si Si Si Si O O Si O Si O O O Si Si O O Si O O Si O O O O Si O Si Si O O Si O O O O O O O O Si O O O Si O O O O Si Si Si Si O Si Si O O O O O Si O O Hf O O Hf O Hf Hf O O O Hf Hf O O Hf O Hf O Hf O O O Hf O Hf O O O O O Hf O O O O O O O O O O O O O O O O Hf O O Hf Hf O O O Hf O O Hf Hf O O O Hf O O Hf Hf O Hf Hf Hf In In La O O O O In In In O La O O O O O In O O", "tags": "11001001010010001110111011101010100111100110100101100101011000010011101021212121212121112222221211111221222211121111211111121122221122221221212211111111111111111111", "positions_angstrom": [[3.001, 3.877, 14.268], [4.458, 8.631, 9.799], [0.344, 5.976, 6.142], [9.718, 9.804, 5.331], [4.996, 1.701, 10.054], [4.152, 6.838, 7.829], [7.251, 0.693, 5.215], [10.365, 5.862, 9.715], [0.529, 8.757, 7.449], [5.319, 1.248, 11.576], [0.458, 9.596, 8.822], [3.5, 6.407, 6.402], [5.783, 6.566, 13.174], [6.832, 5.11, 6.692], [0.654, 3.058, 7.874], [5.507, 4.121, 6.561], [7.149, 10.159, 9.699], [8.344, 9.277, 10.381], [7.87, 5.502, 9.105], [6.113, 8.684, 7.835], [2.994, 2.084, 8.484], [4.251, 2.893, 9.21], [8.857, 6.373, 10.081], [4.323, 5.068, 5.945], [1.362, 10.23, 12.031], [1.568, 8.709, 11.433], [4.379, 1.902, 12.718], [5.189, 3.599, 8.069], [1.418, 1.989, 8.774], [5.562, 2.706, 5.689], [4.637, 6.86, 14.313], [8.28, 10.356, 7.418], [6.839, 1.771, 11.831], [6.818, 10.139, 8.102], [4.544, 0.043, 5.299], [1.758, 1.738, 16.555], [7.141, 3.207, 15.279], [5.124, 10.145, 11.83], [9.774, 10.011, 10.008], [5.759, 1.071, 5.852], [3.595, 9.379, 7.449], [7.181, 7.048, 13.917], [8.693, 6.286, 11.686], [9.48, 6.137, 7.072], [0.566, 0.711, 16.05], [8.721, 3.647, 7.422], [3.735, 7.748, 5.44], [1.507, 8.846, 9.804], [0.486, 8.895, 5.815], [1.063, 2.356, 10.323], [8.542, 7.89, 9.578], [1.92, 6.02, 6.62], [4.563, 8.34, 8.253], [9.195, 3.011, 11.493], [1.916, 9.595, 5.371], [3.707, 3.983, 10.248], [0.292, 7.362, 5.246], [4.563, 8.69, 11.387], [8.085, 2.461, 12.57], [8.717, 0.44, 5.947], [3.476, 9.358, 5.821], [0.119, 4.393, 5.664], [10.071, 3.192, 6.658], [1.479, 3.564, 13.738], [9.642, 1.796, 5.945], [0.574, 0.648, 8.446], [3.066, 8.304, 11.89], [1.14, 1.976, 13.514], [7.664, 3.469, 13.75], [8.234, 5.179, 7.559], [8.258, 9.121, 11.962], [5.866, 0.78, 7.448], [6.984, 5.845, 21.828], [9.219, 5.85, 17.301], [5.236, 6.958, 21.537], [5.246, 7.009, 18.906], [6.983, 4.472, 23.3], [5.345, 2.249, 19.273], [1.737, 3.181, 22.928], [6.968, 6.224, 19.654], [3.486, 4.472, 23.299], [5.157, 8.959, 18.891], [8.736, 8.431, 22.924], [4.833, 0.563, 15.172], [1.738, 9.686, 21.342], [5.585, 5.046, 12.75], [8.807, 6.781, 18.952], [1.884, 1.053, 18.052], [3.484, 5.845, 21.826], [3.485, 9.722, 23.3], [10.486, 0.598, 21.824], [10.485, 4.474, 23.301], [3.486, 2.031, 23.355], [6.986, 7.281, 23.353], [9.214, 7.729, 13.091], [1.737, 4.436, 21.344], [0.419, 5.733, 15.972], [10.498, 5.965, 19.779], [0.361, 4.339, 14.593], [4.549, 6.656, 17.078], [7.01, 3.285, 19.205], [8.734, 4.436, 21.345], [8.736, 3.181, 22.928], [1.842, 7.022, 15.437], [10.486, 2.033, 23.352], [3.485, 7.281, 23.351], [5.236, 1.71, 21.538], [10.486, 7.284, 23.352], [8.22, 2.314, 16.061], [8.798, 10.342, 17.384], [9.97, 9.435, 14.287], [8.734, 9.686, 21.34], [5.258, 1.001, 17.605], [10.218, 0.686, 19.678], [4.545, 9.458, 16.52], [3.45, 6.448, 19.697], [8.735, 6.961, 21.537], [2.095, 8.888, 18.124], [7.061, 0.668, 19.468], [3.586, 7.874, 15.545], [6.741, 10.324, 15.598], [10.032, 3.229, 18.684], [8.622, 2.222, 19.419], [6.985, 0.595, 21.828], [9.55, 6.784, 14.923], [7.28, 7.872, 17.599], [10.485, 9.724, 23.294], [1.737, 8.431, 22.924], [5.235, 9.683, 21.343], [1.737, 1.713, 21.537], [6.774, 9.928, 17.655], [10.66, 10.143, 18.123], [5.236, 4.434, 21.342], [6.986, 2.031, 23.354], [6.986, 9.722, 23.299], [5.236, 8.429, 22.926], [10.199, 8.285, 18.776], [8.735, 1.712, 21.536], [3.485, 0.596, 21.828], [1.578, 7.143, 19.142], [1.735, 6.961, 21.536], [3.645, 10.216, 18.242], [10.485, 5.846, 21.828], [5.236, 3.18, 22.926], [10.458, 1.195, 11.691], [3.933, 3.935, 12.28], [1.675, 3.525, 19.095], [5.582, 7.584, 11.931], [3.155, 1.426, 15.822], [1.653, 3.322, 16.691], [6.709, 4.649, 15.943], [7.673, 6.507, 15.894], [0.278, 4.282, 10.814], [8.818, 0.475, 15.208], [1.664, 4.297, 12.282], [4.204, 4.266, 16.192], [1.571, 5.801, 17.763], [5.663, 2.463, 15.234], [0.483, 7.767, 12.136], [3.753, 0.93, 19.787], [3.309, 9.645, 14.424], [1.373, 10.364, 14.144], [8.941, 1.213, 13.203], [4.1, 3.515, 18.424]]}, "run_times": ["melt and quench of 2 cells with the learned potential PET-MAD, 64 runs (164 atoms): 2,007 to 5,425 s each on 4 vCPUs (AMD EPYC, Intel Xeon).", "r²SCAN relaxation, 127 runs (164 atoms): 134 to 1,088 s each on 16 vCPUs (AMD EPYC, Intel Xeon).", "HSE06 single point, 4 runs (164 atoms): 428 to 749 s each on 16 vCPUs (AMD EPYC)."]}